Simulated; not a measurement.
{"formula": "K6AgF12", "space_group": "R-3", "property": "Bader charges", "method": {"name": "r²SCAN, with Bader's analysis of the density", "program": "our DFT code", "known_error": "In our tests on over 100 crystals, our DFT code's and VASP's mean charges of an element differed by 0.01 e in the median, and by about 0.3 e at most, in perchlorates, where our DFT code's match a calculation with all the electrons."}, "notes": ["Sites are numbered by element in the order of the structure's list, and are given only where an element's atoms differ by 0.05 e or more.", "A Bader charge is not an oxidation state: in a salt it's usually smaller, and in an alloy it also counts how the atoms share the space.", "Our own script averages the atoms' charges, and gives any maximum of the density on a bond between two like atoms of a non-metal or metalloid to those atoms.", "The remaining notes are on the crystal's structure and ground state.", "r²SCAN can choose the wrong magnetic order, or give one to a crystal that really has none."], "caution": "The crystal's structure or ground state is in some doubt; see the notes after the results.", "structure": {"cell": {"a": 11.011, "c": 10.272}, "sites": [["K", "18f", 0.0576, 0.4825, 0.3228], ["Ag", "3a", 0, 0, 0], ["F", "18f", 0.0382, 0.1763, 0.8918], ["F", "18f", 0.0902, 0.2643, 0.389]], "relaxed_in": "r²SCAN", "starting_structure": "a calculated one from the Alexandria database"}, "values": {"mean_charges_e": {"K": 0.9, "Ag": 1.57, "F": -0.58}, "charges_of_unlike_sites_e": {"F1": -0.71, "F2": -0.45}, "mean_basin_volumes_Å3": {"K": 19.4, "Ag": 12.9, "F": 17.0}}, "ground_state": {"method": "r²SCAN", "program": "our DFT code", "energy_above_hull_meV_per_atom": 53, "magnetic_order": "ferrimagnetic"}, "notes_on_the_results": {"notes": ["The basins leave out 7% of the cell, where the density is under 0.001 electrons per bohr³.", "The remaining notes are on the crystal's structure and ground state.", "Without a U, the gap in r²SCAN of a compound with moments on an open d shell can be several times too narrow."]}, "run_times": {"this_property": ["Our DFT code, r²SCAN single point with Bader charges (19 atoms, 128 k-points, spin-polarised): 35 s on 16 vCPUs (Intel Xeon)."]}}